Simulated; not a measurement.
{"formula": "K2YGaBr6", "space_group": "R3", "property": "spin–orbit splittings at the band edges", "method": {"name": "r²SCAN with spin–orbit coupling", "program": "dft", "known_error": "In our tests on 11 semiconductors with no atom heavier than tellurium, r²SCAN's split-off energies were typically 5% under the measured ones (in Carrier and Wei, arXiv:cond-mat/0403409), while its gaps are usually too narrow, and its spin splittings have had only one test against measurement (Sakano et al., arXiv:1205.3005)."}, "notes": ["The bands, and so the gap, were made self-consistent with spin–orbit coupling, with no atom moved.", "Coordinates of k are in the reciprocal axes of the conventional cell.", "The remaining notes are on the crystal's structure and ground state.", "The gap of a halide in r²SCAN+rVV10 is typically 25 to 35% too narrow, by our tests."], "structure": {"cell": {"a": 7.928, "c": 19.338}, "sites": [["K", "3a", 0, 0, 0], ["K", "3a", 0, 0, 0.4873], ["Y", "3a", 0, 0, 0.7077], ["Ga", "3a", 0, 0, 0.2148], ["Br", "9b", 0.0125, 0.4063, 0.4519], ["Br", "9b", 0.0741, 0.7082, 0.2867]], "relaxed_in": "r²SCAN+rVV10", "starting_structure": "a calculated one from the Alexandria database"}, "values": {"r²SCAN_gap_without_the_coupling_eV": 3.5, "r²SCAN_gap_with_the_coupling_eV": 3.48, "valence_top_at": "zone-boundary point k = (0, 0, 1.5)", "conduction_bottom_at": "near k = (0.49, −0.02, 0.48)", "valence_spin_splitting_meV": 0, "valence_spin_splitting_coefficient_α_eV_Å": 0.07, "conduction_spin_splitting_meV": 5, "conduction_spin_splitting_coefficient_α_eV_Å": 0.1}, "ground_state": {"method": "r²SCAN+rVV10", "program": "dft", "energy_above_hull_meV_per_atom": 78, "magnetic_order": "none"}, "notes_on_the_results": {"notes": ["Without the coupling, neither edge is a threefold level that lies clear of the other bands, so no split-off energy is given.", "Spins at the valence edge: the band's two branches lie within 1 meV of each other. Near the zone-boundary point k = (0, 0, 1.5) they part by 2αk, with a linear coefficient α of 0.07 eV Å across [0 0 1] and next to nothing along it. The spins circle round the point at right angles to k, in Rashba's pattern. Their component along any one axis makes up at most 50% of their squared length, with each direction of k weighted by its splitting squared. Rashba's pattern makes up 99% of the spins' squared length, with the same weights.", "Spins at the conduction edge: the band's two branches lie 4.5 meV apart. The edge lies 0.026 Å⁻¹ from the zone-boundary point k = (0.5, 0, 0.5), where time reversal makes them meet, and 1.1 meV lower than the band there. Near that point they part by 2αk, with a linear coefficient α of 0.10 eV Å roughly along [3 3 −1], 0.08 roughly along [1 −3 −1], and next to nothing at right angles to both. The spins mix Rashba's pattern with Dresselhaus's. Their component along any one axis makes up at most 63% of their squared length, with each direction of k weighted by its splitting squared. The points that are equivalent to it, or nearly, have other axes, and over them all the share is 35%. Rashba's pattern makes up 75% of the spins' squared length, with the same weights."]}, "run_times": {"this_property": ["r²SCAN single point, 2 runs (10 atoms): 8 s (3×3×3 k-mesh) and 27 s (5×5×5 k-mesh) on 4 vCPUs (Intel Xeon).", "r²SCAN single point with band energies, 2 runs (10 atoms, 3×3×3 k-mesh): 32 s (bands at 41 k-points) and 38 s (bands at 48 k-points) on 4 vCPUs (Intel Xeon).", "r²SCAN+SOC single point with band energies (10 atoms, 3×3×3 k-mesh, with a search for the band edges over many further k-points): 16 s on 16 vCPUs (AMD EPYC).", "Together these used 11 vCPU-minutes."]}}